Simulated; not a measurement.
{"formula": "Ba2Cd2As3", "space_group": "C2/m", "property": "Seebeck coefficient against doping and temperature", "of": {"carriers": "holes"}, "method": {"name": "Boltzmann equation at a constant relaxation time, on r²SCAN's bands with spin–orbit coupling and without rVV10", "program": "The DFT code and BoltzTraP2 26.3.1", "known_error": "In our tests on 18 doped crystals with gaps under 1 eV in r²SCAN, it missed 76 measured coefficients by 24 μV/K in the median, and nine in ten by under 100."}, "notes": ["BoltzTraP2 interpolated the bands from 200 k-points that symmetry leaves distinct, and misses further points near the edges by about 1 meV.", "The undoped values hang on the gap, and the coefficient above all on the assumption that electrons and holes have the same relaxation time. At 300 K they hold only for a perfect crystal, since a real one's defects can outnumber so few carriers.", "Each mass is that of one parabolic band with as many holes and the same conductivity or Seebeck coefficient. Those are of the holes alone, and count the undoped crystal's own among them. The Seebeck mass is null where no such band was found.", "While one sign of carrier conducts, the coefficient depends on how the relaxation time changes with energy, and not on its length. The second set of values has scattering in proportion to the density of states, which in doped crystals missed measurements by more, nearly always falling short, and sometimes had the wrong sign.", "The highest power factor is sought among the dopings of 10¹⁷ to 10²¹ per cm³ that give the coefficient the carriers' own sign, and leave the Fermi level within 0.5 eV of the gap.", "Doping only moves the Fermi level in the static crystal's bands, which is crude at 10²¹ per cm³. Phonon drag and polarons are left out, and whether the crystal can be so doped or so heated isn't calculated."], "caution": "Some of these results are doubtful; see the notes after them.", "values": {"net_doping_per_cm3": [1e+18, 1e+19, 1e+20, 1e+21], "seebeck_coefficient_microvolt_per_K": {"300 K": [480, 283, 97, -8], "600 K": [82, 316, 153, 7], "900 K": [-9, 115, 180, 32]}, "seebeck_coefficient_with_scattering_by_density_of_states_microvolt_per_K": {"300 K": [452, 260, 83, -27], "600 K": [-63, 267, 130, -38], "900 K": [-65, 39, 148, -28]}, "seebeck_coefficient_by_axis_microvolt_per_K": {"best conducting": {"300 K": [478, 282, 96, -1], "600 K": [163, 323, 151, 10], "900 K": [51, 163, 181, 29]}, "second": {"300 K": [484, 289, 102, -37], "600 K": [-47, 303, 156, -27], "900 K": [-98, 32, 175, 0]}, "third": {"300 K": [472, 278, 98, 37], "600 K": [-93, 253, 159, 149], "900 K": [-125, -25, 207, 192]}}, "conductivity_over_relaxation_time_1e18_per_ohm_m_s": {"300 K": [0.065, 0.64, 5.7, 21], "600 K": [0.21, 0.58, 5.1, 21], "900 K": [0.97, 1.1, 4.4, 20]}, "conductivity_over_relaxation_time_by_axis_1e18_per_ohm_m_s": {"best conducting": {"300 K": [0.14, 1.4, 12, 48], "600 K": [0.38, 1.2, 11, 46], "900 K": [1.8, 2.0, 9.4, 43]}, "second": {"300 K": [0.049, 0.49, 4.5, 14], "600 K": [0.21, 0.47, 4.1, 14], "900 K": [1.0, 0.99, 3.6, 14]}, "third": {"300 K": [0.0044, 0.043, 0.37, 1.6], "600 K": [0.025, 0.042, 0.34, 2.5], "900 K": [0.13, 0.12, 0.33, 3.5]}}, "undoped_seebeck_coefficient_microvolt_per_K": {"300 K": -86, "600 K": -38, "900 K": -25}, "undoped_seebeck_coefficient_with_scattering_by_density_of_states_microvolt_per_K": {"300 K": -419, "600 K": -150, "900 K": -76}, "undoped_seebeck_coefficient_by_axis_microvolt_per_K": {"best conducting": {"300 K": 79, "600 K": 49, "900 K": 36}, "second": {"300 K": -320, "600 K": -162, "900 K": -112}, "third": {"300 K": -247, "600 K": -166, "900 K": -136}}, "undoped_conductivity_over_relaxation_time_1e18_per_ohm_m_s": {"300 K": 0.0029, "600 K": 0.2, "900 K": 0.97}, "undoped_conductivity_over_relaxation_time_by_axis_1e18_per_ohm_m_s": {"best conducting": {"300 K": 0.0051, "600 K": 0.36, "900 K": 1.7}, "second": {"300 K": 0.0033, "600 K": 0.22, "900 K": 1.0}, "third": {"300 K": 0.0004, "600 K": 0.027, "900 K": 0.13}}, "undoped_carriers_of_each_sign_per_cm3": {"300 K": 1.9e+16, "600 K": 1.6e+18, "900 K": 9.4e+18}, "fermi_level_below_the_valence_band_top_eV": {"300 K": [-0.09, -0.02, 0.07, 0.39], "600 K": [-0.18, -0.1, 0.04, 0.38], "900 K": [-0.2, -0.16, 0.01, 0.35]}, "conductivity_mass_in_electron_masses": {"300 K": [0.43, 0.44, 0.49, 1.3], "600 K": [0.51, 0.51, 0.56, 1.4], "900 K": [0.6, 0.6, 0.65, 1.4]}, "seebeck_mass_in_electron_masses": {"300 K": [0.91, 0.89, 0.75, null], "600 K": [0.75, 0.74, 0.68, 0.12], "900 K": [0.66, 0.66, 0.62, 0.36]}, "highest_power_factor_over_relaxation_time_1e10_W_per_m_K2_s": {"300 K": 7.0, "600 K": 12, "900 K": 15}, "doping_at_that_power_factor_per_cm3": {"300 K": 4e+19, "600 K": 8e+19, "900 K": 1e+20}, "seebeck_coefficient_at_that_power_factor_microvolt_per_K": {"300 K": 171, "600 K": 174, "900 K": 164}, "gap_of_these_bands_eV": 0.34}, "structure": {"cell": {"a": 17.216, "b": 4.56, "c": 12.747, "beta": 126.73}, "sites": [["Ba", "4i", 0.1077, 0, 0.4521], ["Ba", "4i", 0.2314, 0, 0.8318], ["Cd", "4i", 0.0893, 0, 0.1512], ["Cd", "4i", 0.4584, 0, 0.1855], ["As", "4i", 0.1156, 0, 0.9607], ["As", "4i", 0.3482, 0, 0.7005], ["As", "4i", 0.4278, 0, 0.383]], "relaxed_in": "r²SCAN+rVV10", "starting_structure": "a measured one from the Crystallography Open Database"}, "ground_state": {"method": "r²SCAN+rVV10", "program": "dft", "energy_above_hull_meV_per_atom": 0, "magnetic_order": "none"}, "notes_on_the_results": {"notes": ["The undoped crystal's own electrons and holes change the coefficient by 10 μV/K or more up to 10¹⁹ per cm³ at 600 K and up to 10¹⁹ at 900 K, and the second set's often at heavier doping and lower temperature too. Those values, of which some even have their sign reversed, hang on the gap, and on giving electrons and holes the same relaxation time. r²SCAN usually makes a gap too narrow. HSE06 gives these bands a gap of 0.65 eV.", "The bands have a gap of 0.34 eV, against a gap of 0.35 eV without spin–orbit coupling.", "Within 0.3 eV of their top, the valence bands have maxima at the zone-boundary point k = (1, 0, 0) (one valley). Here k is in the reciprocal axes of the conventional cell. Valleys with a barrier of under 15 meV between them count as one.", "The values without an axis are for grains of all orientations side by side. In so low a symmetry the axes are the conductivity's principal ones, which are found anew at each doping and temperature. It can conduct under 5% as well along the third as it does at best, so the coefficient there is of little use, and a few carriers of the other sign can set it.", "The remaining notes are on the crystal's structure and ground state.", "In r²SCAN+rVV10, a gap as narrow as this crystal's is often half the real one, or less."]}, "run_times": {"this_property": ["r²SCAN single point (14 atoms, 30 k-points): 15 s on 4 vCPUs (AMD EPYC).", "r²SCAN single point (14 atoms, 108 k-points): 13 s on 16 vCPUs (AMD EPYC).", "r²SCAN single point with band energies, 2 runs (14 atoms, 81 k-points): 9 s (bands at 31 k-points) and 19 s (bands at 115 k-points) on 16 vCPUs (AMD EPYC).", "r²SCAN+SOC single point with band energies, 3 runs (14 atoms, 54 k-points): from 68 s (bands at 35 k-points) to 3.3 min (bands at 104 k-points) on 16 vCPUs (Intel Xeon), summing to 6.5 min.", "BoltzTraP2, band interpolation and Boltzmann transport (14 atoms, 10 bands, 200 irreducible k-points): 5 s on 4 vCPUs (AMD EPYC).", "BoltzTraP2, band interpolation and search for valleys (14 atoms, 10 bands, 200 irreducible k-points): 2 s on 4 vCPUs (AMD EPYC).", "Together these used 1.9 vCPU-hours."]}}